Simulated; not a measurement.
{"formula": "C10H14Cl4CoN4", "space_group": "C2/c", "property": "pair of antisites", "of": {"defect": "Cl and N on each other's sites", "charge": 0}, "method": {"name": "r²SCAN+rVV10 supercell, relaxed in a fixed cell", "program": "dft", "known_error": "It wasn't checked against measurement; in our tests larger cells changed it by up to 0.52 eV, and may change it by more where the two atoms aren't neighbours or leave their sites."}, "notes": ["Two nearby atoms of unlike elements, from among Cl and N, were exchanged in a ferromagnetic supercell of 198 atoms that repeats every 13.9 Å, and all atoms were relaxed in the fixed cell.", "Only the neutral defect was calculated, though in a crystal with a gap a charged one may cost less.", "An element's sites are numbered in the order in which the structure lists them.", "The remaining notes are on the crystal's structure and ground state.", "Without a U, the gap in r²SCAN+rVV10 of a compound with moments on an open d shell can be several times too narrow.", "r²SCAN+rVV10 can choose the wrong magnetic order, or give one to a crystal that really has none."], "caution": "The crystal's structure or ground state is in some doubt; see the notes after the results.", "structure": {"cell": {"a": 7.995, "b": 14.2, "c": 13.261, "beta": 96.27}, "sites": [["Co", "4e", 0, 0.0417, 0.25], ["C", "8f", 0.0097, 0.2735, 0.4748], ["C", "8f", 0.0127, 0.3301, 0.3913], ["C", "8f", 0.0786, 0.4149, 0.1174], ["C", "8f", 0.085, 0.3009, 0.9465], ["C", "8f", 0.1673, 0.4404, 0.0395], ["N", "8f", 0.0991, 0.2487, 0.8647], ["N", "8f", 0.1679, 0.3844, 0.9568], ["H", "8f", 0.0372, 0.1862, 0.8572], ["H", "8f", 0.0787, 0.2077, 0.482], ["H", "8f", 0.0871, 0.3081, 0.332], ["H", "8f", 0.0808, 0.4606, 0.1827], ["H", "8f", 0.1612, 0.2736, 0.8073], ["H", "8f", 0.2338, 0.408, 0.9], ["H", "8f", 0.2402, 0.5044, 0.0379], ["Cl", "8f", 0.1031, 0.0504, 0.6323], ["Cl", "8f", 0.2227, 0.1331, 0.304]], "relaxed_in": "r²SCAN+rVV10", "starting_structure": "a measured one from the Crystallography Open Database"}, "values": {"energy_to_exchange_two_nearby_atoms_eV": 5.43}, "ground_state": {"method": "r²SCAN+rVV10", "program": "dft", "energy_above_hull_meV_per_atom": 164, "magnetic_order": "ferromagnetic", "kind_of_order_is_decided_in_this_method": false}, "notes_on_the_results": {"notes": ["The cheapest pair is Cl1–N1 (3.25 Å), whose exchange takes 5.43 eV.", "The mean distance to the atoms that were nearest to each site goes from 2.32 to 1.31 Å with N on Cl1's site (1 Co and 2 H, which end at 1.02 to 1.88 Å) and from 1.02 to 2.56 Å with Cl on N1's site (2 H, which end at 2.25 to 2.88 Å). Those atoms are each site's nearest before the swap, and needn't be so afterwards. The distances that shorten by 0.4 Å or more, to under 3.6 Å, are 1 Cl–H from 2.26 to 1.31 Å, 1 H–N from 2.24 to 1.02 Å, 1 H–N from 2.47 to 1.02 Å, 1 Co–H from 3.15 to 2.39 Å, 1 Co–H from 3.53 to 2.54 Å, 1 Cl–Cl from 4.18 to 3.43 Å and 20 more, which may include new bonds. In all, 3 H move by 1.3 to 2.0 Å.", "The crystal's gap in r²SCAN+rVV10 is 2.18 eV, and the swap leaves 1.0 electrons in it, about 0.3 eV above the valence band, and 3.0 electrons in it, about 1.1 eV above the valence band (from 0.9 to 1.4 eV in this cell), and 4.0 empty states in it, about 1.5 eV above the valence band (from 1.2 to 1.6 eV in this cell). Further empty levels lie down to about 0.3 eV under the conduction band, and further filled levels lie up to about 0.1 eV above the valence band.", "A learned potential (PET-OMat) gave DFT its first guesses, and found no other low minimum by pushing the atoms around this pair, leaving aside any in which it goes back. Also relaxed: Cl2–N1 (3.25 Å), 1.33 eV higher. Further pairs were relaxed only with that potential, which puts Cl1–N2 (3.28 Å), Cl2–N1 (3.46 Å) and Cl2–N2 (3.91 Å) higher, though it can misrank them, but can't rule out Cl2–N2 (3.67 Å). The relaxation kept any symmetry that the pair has, which may be all that stops its atoms from going back.", "The remaining notes are on the crystal's structure and ground state.", "The magnetic order is undecided, since the lowest states are too close to rank with confidence."]}, "run_times": {"this_property": ["Choice of a supercell: 1 s on 16 vCPUs (Intel Xeon).", "The learned potential PET-OMat, relaxations of a supercell with an antisite pair (198 atoms, 6 defect positions): 11 min on 16 vCPUs (Intel Xeon).", "r²SCAN+rVV10 relaxation in a fixed cell, 3 runs (198 atoms, 4 k-points, spin-polarised): from 80 s (6 steps) to 4.8 min (12 steps) on 16 vCPUs, summing to 8.8 min.", "r²SCAN+rVV10 single point, 5 runs (spin-polarised): from 24 s (66 atoms, 12 k-points) to 86 s (198 atoms, 8 k-points) on 16 vCPUs, summing to 4.7 min.", "Together these used 6.5 vCPU-hours.", "Its runs, timed or not, include those on the perfect crystal."]}}